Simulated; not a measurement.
{"formula": "TbRhO3", "space_group": "Pnma", "property": "band gap under pressure", "method": {"name": "r²SCAN, from cells of slightly less and more volume with the shape and atoms relaxed, at 0 K", "program": "our DFT code", "known_error": "In our tests of r²SCAN on nine mostly stiff crystals without moments, the gap's dE/d ln V was on average 1.0 eV from the measured one and its dE/dP 7 meV per GPa, though a soft crystal's error per GPa can be many times that; none of those tests used our PAW files with 4f in the core."}, "notes": ["With 4f held in the core, the band edges are those of the other electrons, and the real crystal may have a 4f level between them.", "The remaining notes are on the crystal's structure and ground state.", "Tb is calculated as trivalent, with its 4f electrons held in the core, so their moment and levels are left out. Its PAW file is pslibrary's, regenerated with an added f projector that was set by agreement with VASP.", "Tb's filled 4f level can really lie above the anions' bands, and narrow the gap greatly.", "In our tests on compounds of Rh, Ir, Pd, Pt or Au with oxygen or a halogen, the gap in r²SCAN was typically 30 to 50% narrower than HSE06's, which may itself be too wide."], "caution": "Some of these results are doubtful; see the notes after them.", "structure": {"cell": {"a": 5.774, "b": 7.596, "c": 5.228}, "sites": [["Tb", "4c", 0.0844, 0.25, 0.4696], ["Rh", "4a", 0, 0, 0], ["O", "4c", 0.4519, 0.25, 0.6298], ["O", "8d", 0.191, 0.5599, 0.6772]], "relaxed_in": "r²SCAN", "starting_structure": "a measured one from the Crystallography Open Database"}, "values": {"gap_slope_with_pressure_meV_per_GPa": 4.8, "gap_slope_with_log_volume_eV": -0.97, "least_direct_gap_slope_with_log_volume_eV": -0.97, "hydrostatic_bulk_modulus_GPa": 204}, "ground_state": {"method": "r²SCAN", "program": "our DFT code", "energy_above_hull_meV_per_atom": 0, "band_gap_eV": 1.16, "magnetic_order_without_4f_moments": "none"}, "notes_on_the_results": {"notes": ["With 2% less and more volume (steps of 0.02 in ln V), and the shape and atoms relaxed, the pressure changes by +4.25 and −3.91 GPa, which is a bulk modulus of 204 GPa. Each 1% of volume changes a by 0.12%, b by 0.39% and c by 0.50%.", "The r²SCAN gap changes by +19 meV when squeezed and by −20 meV when stretched, so dE/d ln V is −0.97 eV and dE/dP is 4.8 meV per GPa.", "The gap stays direct, so the least direct gap has nearly the same slope.", "A slope of under 1 eV in the volume is within the method's error, so even its sign is unsure."]}, "run_times": {"this_property": ["Our DFT code, r²SCAN relaxation in a fixed cell, 8 runs (20 atoms, 180 k-points): from 13 s (2 steps) to 22 s (4 steps) on 16 vCPUs (AMD EPYC), summing to 2.3 min.", "Our DFT code, r²SCAN single point with band energies, 2 runs (20 atoms, 54 k-points, bands at 54 k-points): 8 s each on 16 vCPUs (AMD EPYC).", "Our DFT code, r²SCAN single point with band energies (20 atoms, 36 k-points, bands at 40 k-points): 17 s on 4 vCPUs (AMD EPYC).", "Together these used 42 vCPU-minutes."]}}